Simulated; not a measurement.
{"formula": "BaCa2MgCu", "space_group": "P4/mmm", "property": "electric field gradients and quadrupole couplings", "method": {"name": "r²SCAN", "program": "dft", "known_error": "These runs use the DFT code's usual PAW data, as the ground state did."}, "notes": ["The gradients are for atoms at rest. Vzz is the tensor's principal value of largest size. A coupling is the size of eQVzz/h, for the isotope's tabulated quadrupole moment Q (Stone, IAEA, INDC(NDS)-0833, 2021).", "The gradients are those of the magnetic state, whose order, uneven filling of the orbitals or slight distortion can give a site a gradient or an asymmetry that the structure's symmetry forbids. Where it makes a site's atoms differ, the largest is given. An NQR line leaves out the hyperfine field of that order, which would split it.", "The remaining notes are on the crystal's structure and ground state.", "r²SCAN can give a metal moments that are too large, or that the real one lacks, and can choose the wrong order."], "caution": "Some of these results are doubtful; see the notes after them.", "structure": {"cell": {"a": 5.678, "c": 5.324}, "sites": [["Ba", "1a", 0, 0, 0], ["Ca", "2e", 0, 0.5, 0.5], ["Mg", "1c", 0.5, 0.5, 0], ["Cu", "1d", 0.5, 0.5, 0.5]], "relaxed_in": "r²SCAN", "starting_structure": "a calculated one from the Alexandria database"}, "values": {"sites": {"Ba": {"Vzz_1e21_V_per_m2": null}, "Ca": {"Vzz_1e21_V_per_m2": -4.33, "asymmetry": 0.08, "isotope": "43Ca", "quadrupole_coupling_size_MHz": 4.28, "highest_NQR_line_MHz": 0.916}, "Mg": {"Vzz_1e21_V_per_m2": -2.56, "asymmetry": 0.0, "isotope": "25Mg", "quadrupole_coupling_size_MHz": 12.3, "highest_NQR_line_MHz": 3.7}, "Cu": {"Vzz_1e21_V_per_m2": -4.85, "asymmetry": 0.0, "Vzz_axis": "along c (towards a neighbouring Mg)", "isotope": "63Cu", "quadrupole_coupling_size_MHz": 25.8, "highest_NQR_line_MHz": 12.9}}}, "ground_state": {"method": "r²SCAN", "program": "dft", "energy_above_hull_meV_per_atom": null, "magnetic_order": "ferromagnetic", "kind_of_order_is_decided_in_this_method": false}, "notes_on_the_results": {"notes": ["In 10²¹ V/m², Vzz comes out as −0.25 (asymmetry 0.00) at Ba. That isn't given as a value, since it changes much with the k-points.", "By Löwdin's projections in the DFT code, Cu's d orbitals hold 9.79 electrons, and dxy + dx²−y² − (dxz + dyz)/2 − dz² is −0.02, with z along the axis of Vzz. These counts move charge from anions to cations, so they compare only between sites with like neighbours, and to about 0.03 electron. A positive imbalance makes Vzz more positive, but uneven p orbitals, which aren't counted, often outweigh it.", "At Ca and Mg, a coarser mesh of k-points may change the gradient by up to a quarter, or by 0.04 × 10²¹ V/m² where it is small.", "The remaining notes are on the crystal's structure and ground state.", "The magnetic order is undecided, since the lowest states are too close to rank with confidence.", "We don't give the energy above the hull, which is in doubt."]}, "run_times": {"this_property": ["r²SCAN single point with electric field gradients (5 atoms, 2,200 k-points, spin-polarised): 85 s on 4 vCPUs (AMD EPYC).", "r²SCAN single point with electric field gradients on a coarser k-mesh as a check (5 atoms, 1,024 k-points, spin-polarised): 3.5 min on 4 vCPUs (Intel Xeon).", "r²SCAN single point (5 atoms, 500 k-points, spin-polarised): 4.8 min on 4 vCPUs (AMD EPYC).", "Together these used 39 vCPU-minutes."]}}